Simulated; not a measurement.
{"formula": "C14H15BrO", "space_group": "P2_1", "property": "spin–orbit splittings at the band edges", "method": {"name": "r²SCAN with spin–orbit coupling", "program": "dft", "known_error": "In our tests on 11 semiconductors with no atom heavier than tellurium, r²SCAN's split-off energies were typically 5% under the measured ones (in Carrier and Wei, arXiv:cond-mat/0403409), while its gaps are usually too narrow, and its spin splittings have had only one test against measurement (Sakano et al., arXiv:1205.3005)."}, "notes": ["The bands, and so the gap, were made self-consistent with spin–orbit coupling, with no atom moved.", "Coordinates of k are in the reciprocal axes of the conventional cell.", "The remaining notes are on the crystal's structure and ground state.", "In a crystal of molecules, the gap in r²SCAN+rVV10 was typically 35 to 45% narrower than by G₀W₀ in our tests."], "values": {"r²SCAN_gap_without_the_coupling_eV": 3.19, "r²SCAN_gap_with_the_coupling_eV": 3.19, "valence_top_at": "near k = (0.5, 0, −0.33)", "conduction_bottom_at": "Γ", "valence_spin_splitting_meV": 4, "valence_spin_splitting_coefficient_α_eV_Å": "under 0.05", "conduction_spin_splitting_meV": 0, "conduction_spin_splitting_coefficient_α_eV_Å": "under 0.05"}, "structure": {"cell": {"a": 6.111, "b": 7.554, "c": 12.719, "beta": 98.12}, "sites": [["C", "2a", 0.0012, 0, 0.3976], ["C", "2a", 0.0534, 0.0098, 0.5076], ["C", "2a", 0.1006, 0.918, 0.2143], ["C", "2a", 0.1404, 0.254, 0.1865], ["C", "2a", 0.1494, 0.423, 0.8255], ["C", "2a", 0.1491, 0.9282, 0.335], ["C", "2a", 0.1862, 0.7434, 0.1796], ["C", "2a", 0.2255, 0.0704, 0.1658], ["C", "2a", 0.2252, 0.0413, 0.0471], ["C", "2a", 0.2556, 0.945, 0.5556], ["C", "2a", 0.2918, 0.7207, 0.0949], ["C", "2a", 0.3193, 0.866, 0.0221], ["C", "2a", 0.3531, 0.8672, 0.3861], ["C", "2a", 0.4074, 0.8736, 0.4958], ["H", "2a", 0.063, 0.5671, 0.4452], ["H", "2a", 0.0297, 0.7727, 0.8512], ["H", "2a", 0.0561, 0.0471, 0.0046], ["H", "2a", 0.1579, 0.5503, 0.6385], ["H", "2a", 0.1462, 0.2801, 0.2713], ["H", "2a", 0.1555, 0.6289, 0.2274], ["H", "2a", 0.1806, 0.4065, 0.9115], ["H", "2a", 0.2225, 0.5487, 0.8066], ["H", "2a", 0.2338, 0.3155, 0.7901], ["H", "2a", 0.2444, 0.3516, 0.1543], ["H", "2a", 0.3188, 0.1456, 0.0143], ["H", "2a", 0.3539, 0.5917, 0.0753], ["H", "2a", 0.3979, 0.062, 0.2039], ["H", "2a", 0.4719, 0.8109, 0.3395], ["H", "2a", 0.4354, 0.3225, 0.4661], ["O", "2a", 0.4073, 0.8431, 0.9419], ["Br", "2a", 0.3245, 0.9482, 0.706]], "relaxed_in": "r²SCAN+rVV10", "starting_structure": "a measured one from the Crystallography Open Database"}, "ground_state": {"method": "r²SCAN+rVV10", "program": "dft", "energy_above_hull_meV_per_atom": 161, "magnetic_order": "none"}, "notes_on_the_results": {"notes": ["Without the coupling, neither edge is a threefold level that lies clear of the other bands, so no split-off energy is given.", "Spins at the valence edge: the band's two branches lie 3.6 meV apart. The edge lies 0.083 Å⁻¹ from the zone-boundary point k = (0.5, 0, −0.5), where time reversal makes them meet, and 1.1 meV higher than the band there. Near that point they have no splitting that is linear in k, or one with a coefficient under 0.05 eV Å. The fit gives about 0.030, which is too small to be resolved here.", "Spins at the conduction edge: the band's two branches lie within 1 meV of each other. Near Γ they have no splitting that is linear in k, or one with a coefficient under 0.05 eV Å.", "The remaining notes are on the crystal's structure and ground state.", "Its volume ends 5% smaller than in the measured structure from which it began. The calculation leaves out thermal and zero-point expansion."]}, "run_times": {"this_property": ["r²SCAN single point, 2 runs (62 atoms): 7 s (16 k-points) and 21 s (72 k-points) on 16 vCPUs (AMD EPYC).", "r²SCAN single point with band energies, 2 runs (62 atoms, 16 k-points): 15 s (bands at 10 k-points) and 27 s (bands at 55 k-points) on 16 vCPUs (AMD EPYC).", "r²SCAN+SOC single point with band energies (62 atoms, 16 k-points, with a search for the band edges over many further k-points): 1.7 min on 16 vCPUs (AMD EPYC).", "Together these used 46 vCPU-minutes."]}}